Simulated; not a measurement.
{"formula": "Zr2Pt9Ag", "space_group": "P4/mmm", "property": "relaxed structure and formation energy", "method": {"name": "r²SCAN", "program": "our DFT code", "known_error": "On alloys and other crystals with few anions or none in our tests, it missed measured formation enthalpies by 0.05 eV per atom and volumes by 1.5% on average. Its competing phases and elements may have used any of our builds. Put on one zero, their energies agreed within 0.13 meV per atom in nine of ten, but about one magnetic run in fifty ended in another state."}, "notes": ["A learned potential took the relaxation's first steps, and DFT finished it. No distortion of lower symmetry was looked for, except any that an order of spins or orbitals brings, so the crystal may be unstable against one.", "The values with spin–orbit coupling rest on a further run, with no atom moved. All the others leave it out. In our tests on six compounds, our DFT code and VASP differed by 0.01 eV per atom on average in the coupling's effect on the formation energy.", "The hull is built from a list of measured and predicted phases of these elements, in the same method. Most of those were relaxed by a learned potential and then loosely by DFT, which in a few left the potential's cell as it was.", "In our tests the cohesive energies of 22 transition metals missed by 0.4 eV per atom on average, and a compound carries its elements' errors in proportion.", "The states at the Fermi level are averaged over about 0.1 eV.", "A label such as Pt1 counts that element's sites, in the structure's order.", "The formation energy is relative to ω-Zr (lower in r²SCAN than its usual form), fcc Pt and fcc Ag.", "Our list of phases has no other structure of this formula, so none was compared."], "values": {"formation_energy_eV_per_atom": -0.765, "energy_above_hull_meV_per_atom": 8, "cohesive_energy_eV_per_atom": 6.21, "band_gap_eV": 0.0, "states_at_fermi_level_per_eV_per_atom": 0.7, "unenhanced_sommerfeld_coefficient_mJ_per_K2_per_mol_of_atoms": 1.64, "density_g_per_cm3": 17.62, "volume_Å3_per_atom": 16.07, "magnetic_order": "none", "formation_energy_with_spin_orbit_eV_per_atom": -0.735, "band_gap_with_spin_orbit_eV": 0.0, "states_at_fermi_level_with_spin_orbit_per_eV_per_atom": 0.7, "dimensions_of_bonding": 3, "is_polar": false, "nearest_neighbours_Å": {"Zr–Pt": 2.77, "Pt–Pt": 2.82, "Pt–Ag": 2.83}, "neighbours": {"Zr": "12 Pt (4 at 2.77, 4 at 2.84 and 4 at 2.88 Å) [cuboctahedron]", "Pt1": "4 Ag at 2.83 Å and 8 Pt at 2.84 Å [cuboctahedron]", "Pt2": "8 Pt (4 at 2.82 and 4 at 2.83 Å) and 4 Zr at 2.88 Å [cuboctahedron]", "Pt3": "8 Pt (4 at 2.82 and 4 at 2.83 Å) and 4 Zr at 2.84 Å [cuboctahedron]", "Pt4": "2 Zr at 2.77 Å, 8 Pt (6 at 2.83 and 2 at 2.84 Å) and 2 Ag at 2.84 Å [cuboctahedron]", "Ag": "12 Pt (4 at 2.83 and 8 at 2.84 Å) [cuboctahedron]"}, "shortest_distances_of_other_pairs_Å": {"Zr–Ag": 3.93}, "lowest_mixture_of_other_formulas": [{"formula": "ZrPt3", "space_group": "P6_3/mmc", "share_of_atoms": 0.533, "formation_energy_eV_per_atom": -1.119, "structure_is_from": "the Materials Project"}, {"formula": "ZrPt8", "space_group": "I4/mmm", "share_of_atoms": 0.3, "formation_energy_eV_per_atom": -0.544, "structure_is_from": "the Materials Project"}, {"formula": "PtAg", "space_group": "R-3m", "share_of_atoms": 0.167, "formation_energy_eV_per_atom": -0.082, "structure_is_from": "the Materials Project"}], "energy_above_that_mixture_meV_per_atom": 8}, "structure": {"cell": {"a": 4.009, "c": 11.996}, "sites": [["Zr", "2g", 0, 0, 0.3275], ["Pt", "1c", 0.5, 0.5, 0], ["Pt", "2e", 0, 0.5, 0.5], ["Pt", "2h", 0.5, 0.5, 0.3343], ["Pt", "4i", 0, 0.5, 0.1681], ["Ag", "1a", 0, 0, 0]], "relaxed_in": "r²SCAN", "before_relaxation": {"source": "a calculated one from the Alexandria database", "space_group": "P4/mmm", "cell": {"a": 4.041, "c": 12.085}, "sites": [["Zr", "2g", 0, 0, 0.328], ["Pt", "1c", 0.5, 0.5, 0], ["Pt", "2e", 0, 0.5, 0.5], ["Pt", "2h", 0.5, 0.5, 0.3342], ["Pt", "4i", 0, 0.5, 0.1683], ["Ag", "1a", 0, 0, 0]]}}, "notes_on_the_results": {"notes": ["The relaxed crystal is itself among the listed phases, one from Alexandria.", "No lower state came from starting with parallel or opposed spins."]}, "run_times": {"relaxation_and_ground_state": ["The learned potential PET-MAD, first guess at the structure, which DFT may not use (12 atoms): 11 s on 4 vCPUs (Intel Xeon).", "Our DFT code, r²SCAN single point, 10 runs (12 atoms): from 17 s (196 k-points, light settings) to 55 s (243 k-points, spin-polarised, light settings) on 4 vCPUs (Intel Xeon), summing to 5.3 min.", "Our DFT code, r²SCAN single point, 2 runs (spin-polarised, light settings): 9 s (12 atoms, 243 k-points) and 10 s (24 atoms, 98 k-points) on 16 vCPUs (AMD EPYC).", "Our DFT code, r²SCAN relaxation (12 atoms, 196 k-points, 4 steps): 15 s on 16 vCPUs (Intel Xeon).", "Our DFT code, r²SCAN single point with band energies (12 atoms, 256 k-points, bands at 115 k-points): 7 s on 16 vCPUs (AMD EPYC).", "Our DFT code, r²SCAN single point with density of states (12 atoms, 147 k-points, 1,176-point k-mesh for the density of states): 16 s on 16 vCPUs (Intel Xeon).", "Our DFT code, r²SCAN+SOC single point with density of states (12 atoms, 147 k-points, 1,176-point k-mesh for the density of states): 21 s on 16 vCPUs (AMD EPYC).", "Together these used 43 vCPU-minutes."]}}